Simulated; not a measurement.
{"formula": "Li2Tl3NpSe6", "space_group": "C2/m", "property": "orbital make-up of the electronic states", "method": {"name": "r²SCAN+rVV10, with Löwdin's projections of the states", "program": "our DFT code", "known_error": "In our tests on 61 crystals, our DFT code and VASP agreed within 0.05 eV on a centre and 1 point on a share nine times in ten, but another choice of orbitals often changes a share by 10 to 60% of itself, and typically moves a centre by 0.1 eV, or by 0.3 for an early metal's d and 0.7 for a metal's p."}, "notes": ["Our DFT code projects the states on free atoms' orbitals, made orthogonal by Löwdin's method, and our own script averages over energy, so counts and shares are approximate.", "A shell's centre is the mean energy of the middle 80% of its filled states, over all its element's atoms, and its marks are the means around their 10% and 90% points. Its count includes its share of the bonds, so a formally empty shell has one too.", "Energies are from the Fermi level, and states are counted down to −12 eV, or −17 for Tl 6s, Tl 6p, Np 6d and Se 4p. A shell may have gaps between its marks, so its centre is a mean and needn't be a level. Weight in a distant band can pull a mark far out, and the centre too.", "In reality the 5f states of Np are much changed by spin–orbit coupling and by correlation, which are left out, so their figures are only a rough guide.", "Densities of states are of both spins, and are converged to about 5%, except beside narrow peaks and in dips. Those at the Fermi level are averaged over about 0.1 eV, so beside a steep edge they take in its tail.", "The rest of the states lies in shells that aren't named, such as most elements' outer s, or in no orbital, as between the atoms. Most metals' empty p shells aren't projected on, so their neighbours' counts and shares take in part of that weight.", "The d shell of Np is wide enough to take in part of the neighbours' states, so its weight in the filled states and at the Fermi level can be too high.", "These states are calculated without spin–orbit coupling, which would split Se 4p and Tl 6p.", "The remaining notes are on the crystal's structure and ground state.", "A partly filled 5f shell has several states in r²SCAN, and a calculation can end in one that is up to 0.1 eV per atom above the lowest, with another gap and another ranking of the magnetic orders.", "The ground state's moments on neptunium are the spins alone, without the orbital moments that spin–orbit coupling brings. The real moments on neptunium, and their order, may be quite different, or they may vanish.", "r²SCAN puts the filled 5f levels of neptunium too high and the empty ones too low, which can close a gap.", "r²SCAN+rVV10 can give a metal moments that are too large, or that the real one lacks, and can choose the wrong order."], "caution": "The crystal's structure or ground state is in some doubt; see the notes after the results.", "structure": {"cell": {"a": 6.995, "b": 12.148, "c": 7.483, "beta": 107.85}, "sites": [["Li", "4g", 0, 0.1649, 0], ["Tl", "2c", 0, 0, 0.5], ["Tl", "4h", 0, 0.3318, 0.5], ["Np", "2b", 0, 0.5, 0], ["Se", "4i", 0.2505, 0, 0.2218], ["Se", "8j", 0.2343, 0.3395, 0.2121]], "relaxed_in": "r²SCAN+rVV10", "starting_structure": "a calculated one from the Alexandria database"}, "values": {"filled_shells": {"Tl 6s": {"electrons_per_atom": 1.7, "centre_eV": -4.49, "lower_mark_eV": -6.3, "upper_mark_eV": -0.5}, "Tl 6p": {"electrons_per_atom": 1.1, "centre_eV": null, "lower_mark_eV": null, "upper_mark_eV": -1.4}, "Np 6d": {"electrons_per_atom": 2.6, "centre_eV": null, "lower_mark_eV": null, "upper_mark_eV": -0.9}, "Np 5f": {"electrons_per_atom": 3.9, "centre_eV": -1.25, "lower_mark_eV": -2.2, "upper_mark_eV": -0.4}, "Se 4p": {"electrons_per_atom": 4.5, "centre_eV": -2.07, "lower_mark_eV": -4.2, "upper_mark_eV": -0.7}}, "states_at_the_fermi_level_per_eV_per_atom": 0.33, "mean_states_per_eV_per_atom_in_ranges_from_the_fermi_level": {"−1.5 to 0 eV": 0.78, "−0.3 to 0 eV": 0.34, "0 to 0.3 eV": 0.29, "0 to 1.5 eV": 0.41}, "shares_at_the_fermi_level_percent": {"Se 4p": 52, "Tl 6s": 26, "Np 5f": 15, "Np 6d": 3, "Tl 6p": 2, "the rest": 3}, "states_at_the_fermi_level_per_eV_per_atom_of_its_element": {"Tl 6s": 0.33, "Tl 6p": 0.022, "Np 6d": 0.13, "Np 5f": 0.58, "Se 4p": 0.34}}, "ground_state": {"method": "r²SCAN+rVV10", "program": "our DFT code", "energy_above_hull_meV_per_atom": 108, "magnetic_order": "antiferromagnetic"}, "notes_on_the_results": {"notes": ["Part of Tl 6p lies far down, among the s bands, which pull its lower mark down to −12.5 eV, and can pull its centre too, which comes out at −4.68 eV, so neither is given as a value.", "Part of Np 6d lies far down, among the s bands, which pull its lower mark down to −12.6 eV, and can pull its centre too, which comes out at −4.13 eV, so neither is given as a value.", "Within 1.5 eV of the Fermi level the density of states, per eV and atom and averaged over about 0.1 eV, is highest (1.33) at −1.20 eV. Within 1.5 eV of the Fermi level it is lowest (0.056) at +1.30 eV.", "The remaining notes are on the crystal's structure and ground state.", "In its magnetic order, a distortion shifts atoms by up to 0.08 Å, which is averaged out in the structure that is given."]}, "run_times": {"this_property": ["Our DFT code, r²SCAN+rVV10 single point with density of states (48 atoms, 75 k-points, 270-point k-mesh for the density of states, spin-polarised): 52 min on 16 vCPUs (Intel Xeon)."]}}